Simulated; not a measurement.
{"material": "P6₃/mmc C(0001) on I4₁/amd MoB(001)", "family": "joints between two conductors", "design": {"substrate": "MoB", "film": "C P6_3/mmc", "fit": 1}, "method": "One abrupt interface between two stoichiometric slabs in vacuum, at 0 K, with the film strained to the substrate. Indices are on the axes of each space group's standard setting. Each crystal was relaxed beforehand in r²SCAN+rVV10 in VASP. The learned potential PET-MAD ranked its faces and endings, and with D3 chose the arrangement, and but for magnetic metals and some other magnets set the film's thinning and inner displacements and each slab's far face, which DFT holds as they are. r²SCAN+rVV10 in our DFT code (PAW, 480 eV, dipole correction) relaxed up to 6 Å on each side of the interface, and the same atoms of each slab alone, for up to three pairs of endings. The values are those of the pair with the highest work of separation less the cost of its two cuts, which is the potential's less what the bare slabs gain in DFT.", "check_against_measurements": {"summary": "The works were compared with published values for 30 pairs. The 6 pairs of solid elements, whose values rest on estimated surface energies, were 0.27 J/m² off (root mean square), but the 24 of a metal on a carbide, nitride or boride, mostly measured as liquid drops and then raised by 28% (the median by which the solid metals' calculated surface energies exceed their liquids' measured surface tensions), were 1.3 J/m² too high on average, and their differences hardly beat predicting none (1.15 against 1.26 J/m²). The work functions of 41 faces, nearly all of elements, were 0.31 eV off, and 0.11 eV too low on average. Works between other compounds, and the distance, are unchecked. About a fifth of the library was added after this comparison: most of its magnets, ordered alloys and semimetals, every crystal of over 24 atoms, and those with Pr, Nd or a noble gas.", "properties": {"work of separation": {"bar": "missed, with an error in a change of 1.18 J/m², against a bar of 0.45 and 1.44 for predicting no change", "least_change_taken_as_resolved": "1.45 J/m²"}, "contact potential": {"bar": "missed, with an error in a change of 0.41 eV, against a bar of 0.30 and 0.82 for predicting no change", "least_change_taken_as_resolved": "0.45 eV"}}}, "warnings": ["Nothing tests how far the two crystals would react in time, or whether this interface could be grown. Other faces, endings or oxygen contents can give very different values."], "caution": "Some of these results are doubtful; see the notes after them.", "substrate": {"formula": "MoB", "space_group": "I4_1/amd", "lattice_lengths_A": [3.115, 3.115, 16.951], "face": "(001)", "cells_in_the_ending": 1, "outer_planes_before_relaxing": "B, Mo at 0.7 Å, Mo at 2.5 Å", "on_the_relaxed_bare_face": "each element's outermost atom lies at a depth of 0.0 Å for B and 0.4 Å for Mo", "bare_work_function_eV": 4.67}, "film": {"formula": "C", "space_group": "P6_3/mmc", "lattice_lengths_A": [2.456, 2.456, 6.64], "face": "(0001)", "cells_in_the_ending": 1, "outer_planes_before_relaxing": "C₂, C₂ at 3.3 Å", "note": "The lattice lengths are the unstrained crystal's, and the bare levels the strained film's.", "bare_work_function_eV": 4.43}, "fit": "9 cells of C(0001) on 5 of MoB(001), with [1-100] along [1-10], in 48.5 Å² and 132 atoms; the film is strained by +3.6% and −0.4% in the plane and +0.3% along its normal", "values": {"work_of_separation_J_per_m2": 0.43, "shortest_distance_across_A": 3.51, "contact_potential_eV": -0.24}, "standard_errors": {"contact_potential_eV": 0.12}, "definitions": {"work_of_separation_J_per_m2": "The energy to part the interface into two relaxed slabs, with the film still strained.", "shortest_distance_across_A": "The shortest distance between an atom of the substrate and one of the film.", "contact_potential_eV": "The film's work function less the substrate's, on the bare faces that join.", "standard_errors": "Rough allowances for tied endings, a field in a slab, charge in r²SCAN's bands or a semimetal's gap on the k-mesh. They aren't statistical, and leave out the method's own error."}, "search": ["the learned potential PET-MAD, with D3's dispersion, relaxed 32 placings, and has a work of separation of 0.23 J/m² for this one", "MoB ends, before relaxing and in one cell of its face, in B, Mo at 0.7 Å, Mo at 2.5 Å", "C ends, before relaxing and in one cell of its face, in C₂, C₂ at 3.3 Å"], "other_endings": [], "bonding": "shortest distance across 3.51 Å (C–B, the film's atom first); contacts within 1.17 times their covalent radii and 0.7 Å of both atoms' shortest: none", "structure": {"cell_A": [[3.115, 3.115, 0.0], [-9.345, 6.23, 0.0], [0.0, 0.0, 40.32]], "symbols": "B Mo Mo B B Mo Mo B B Mo Mo B B Mo Mo B B Mo Mo B B Mo Mo B B Mo Mo B B Mo Mo B B Mo Mo B B Mo Mo B B Mo Mo B B Mo Mo B B Mo Mo B B Mo Mo B B Mo Mo B C C C C C C C C C C C C C C C C C C C C C C C C C C C C C C C C C C C C C C C C C C C C C C C C C C C C C C C C C C C C C C C C C C C C C C C C", "substrate_atoms": 60, "positions_from_the_learned_potential_A": [[-4.67, 6.23, 7.41], [-6.23, 4.67, 7.74], [-4.67, 6.23, 9.64], [-6.23, 4.67, 10.28], [-4.67, 7.79, 11.35], [-6.23, 6.23, 12.05], [-4.67, 7.79, 13.83], [-6.23, 6.23, 14.53], [-6.23, 7.79, 15.6], [-7.79, 6.23, 16.24], [-6.23, 7.78, 18.09], [-7.79, 6.23, 18.5], [-1.56, 3.12, 7.41], [-0.0, 4.67, 7.74], [-1.56, 3.11, 9.64], [-0.0, 4.67, 10.28], [-1.56, 4.67, 11.35], [-3.12, 3.12, 12.05], [-1.56, 4.67, 13.83], [-3.12, 3.11, 14.53], [-3.12, 4.67, 15.6], [-1.56, 6.23, 16.23], [-3.11, 4.67, 18.09], [-1.56, 6.23, 18.49], [-4.67, 3.12, 7.41], [-3.12, 4.67, 7.74], [-1.56, 6.23, 9.64], [-3.12, 4.67, 10.28], [-4.67, 4.67, 11.35], [-3.12, 6.23, 12.05], [-4.67, 4.67, 13.83], [-3.12, 6.23, 14.53], [-6.23, 4.67, 15.6], [-4.67, 6.23, 16.24], [-6.23, 4.67, 18.09], [-4.67, 6.23, 18.5], [-7.79, 6.23, 7.41], [-6.23, 7.79, 7.74], [-7.79, 6.23, 9.64], [-6.23, 7.79, 10.28], [1.56, 1.56, 11.35], [-0.0, 0.0, 12.05], [-7.79, 7.79, 13.83], [3.11, 3.11, 14.53], [-0.0, 1.56, 15.6], [1.56, 3.11, 16.24], [-0.0, 1.55, 18.09], [1.56, 3.11, 18.5], [1.56, 3.12, 7.41], [-0.0, 1.56, 7.74], [1.56, 3.11, 9.64], [-0.0, 1.56, 10.28], [-1.56, 1.56, 11.35], [-0.0, 3.12, 12.05], [-1.56, 1.56, 13.83], [-0.0, 3.11, 14.53], [-0.0, 4.67, 15.6], [-1.56, 3.11, 16.24], [0.0, 4.67, 18.08], [-1.56, 3.11, 18.5], [-1.66, 4.35, 32.91], [-0.62, 5.38, 32.91], [-1.6, 4.41, 29.38], [-1.95, 5.79, 29.38], [-1.68, 4.35, 25.88], [-0.64, 5.39, 25.88], [-1.68, 4.38, 22.43], [-2.02, 5.76, 22.42], [-3.39, 6.08, 32.91], [-5.47, 4.0, 32.91], [-3.33, 6.14, 29.38], [-3.68, 7.53, 29.38], [-3.41, 6.08, 25.88], [-5.49, 4.0, 25.88], [-3.41, 6.11, 22.43], [-3.76, 7.5, 22.42], [-4.08, 3.65, 32.91], [-3.04, 4.69, 32.91], [-4.02, 3.72, 29.38], [-4.37, 5.1, 29.38], [-4.1, 3.66, 25.88], [-3.06, 4.7, 25.88], [-4.1, 3.68, 22.43], [-4.45, 5.07, 22.42], [-5.12, 7.81, 32.91], [-7.2, 5.73, 32.91], [-5.06, 7.87, 29.38], [-8.52, 6.14, 29.38], [-5.14, 7.81, 25.88], [-7.22, 5.73, 25.88], [-5.14, 7.84, 22.42], [-8.6, 6.11, 22.41], [-5.81, 5.38, 32.91], [-4.77, 6.42, 32.91], [-5.76, 5.45, 29.38], [-6.1, 6.83, 29.38], [-5.83, 5.39, 25.88], [-4.79, 6.43, 25.88], [-5.83, 5.42, 22.42], [-6.18, 6.8, 22.41], [2.5, 3.31, 32.91], [0.42, 1.23, 32.91], [2.55, 3.37, 29.38], [-0.91, 1.64, 29.38], [2.48, 3.32, 25.88], [0.4, 1.24, 25.88], [2.47, 3.34, 22.41], [-0.99, 1.61, 22.41], [-7.54, 7.11, 32.91], [-6.5, 8.15, 32.91], [-7.49, 7.18, 29.38], [1.52, 2.33, 29.38], [-7.56, 7.12, 25.88], [-6.53, 8.16, 25.88], [-7.57, 7.15, 22.41], [1.44, 2.3, 22.41], [-2.35, 1.92, 32.91], [-1.31, 2.96, 32.91], [-2.29, 1.98, 29.38], [-2.64, 3.37, 29.38], [-2.37, 1.93, 25.88], [-1.33, 2.97, 25.88], [-2.37, 1.95, 22.42], [-2.72, 3.34, 22.43], [0.08, 2.61, 32.91], [1.11, 3.65, 32.91], [0.13, 2.68, 29.38], [-0.21, 4.06, 29.38], [0.05, 2.62, 25.88], [1.09, 3.66, 25.88], [0.05, 2.65, 22.41], [-0.29, 4.03, 22.42]], "relaxed_positions_A": [[-4.67, 6.23, 7.41], [-6.23, 4.67, 7.74], [-4.67, 6.23, 9.64], [-6.23, 4.67, 10.28], [-4.67, 7.79, 11.35], [-6.23, 6.23, 12.05], [-4.67, 7.79, 13.84], [-6.23, 6.23, 14.54], [-6.23, 7.79, 15.59], [-7.79, 6.23, 16.27], [-6.23, 7.79, 18.12], [-7.79, 6.23, 18.54], [-1.56, 3.12, 7.41], [-0.0, 4.67, 7.74], [-1.56, 3.11, 9.64], [-0.0, 4.67, 10.28], [-1.56, 4.67, 11.35], [-3.12, 3.12, 12.05], [-1.56, 4.67, 13.84], [-3.12, 3.12, 14.54], [-3.12, 4.67, 15.59], [-1.56, 6.23, 16.27], [-3.12, 4.67, 18.12], [-1.56, 6.23, 18.54], [-4.67, 3.12, 7.41], [-3.12, 4.67, 7.74], [-1.56, 6.23, 9.64], [-3.12, 4.67, 10.28], [-4.67, 4.67, 11.35], [-3.12, 6.23, 12.05], [-4.67, 4.67, 13.84], [-3.12, 6.23, 14.54], [-6.23, 4.67, 15.59], [-4.67, 6.23, 16.27], [-6.23, 4.67, 18.13], [-4.68, 6.23, 18.52], [-7.79, 6.23, 7.41], [-6.23, 7.79, 7.74], [-7.79, 6.23, 9.64], [-6.23, 7.79, 10.28], [1.56, 1.56, 11.35], [-0.0, 0.0, 12.05], [-7.79, 7.79, 13.84], [3.11, 3.12, 14.54], [-0.0, 1.56, 15.59], [1.56, 3.12, 16.27], [-0.0, 1.56, 18.12], [1.55, 3.12, 18.54], [1.56, 3.12, 7.41], [-0.0, 1.56, 7.74], [1.56, 3.11, 9.64], [-0.0, 1.56, 10.28], [-1.56, 1.56, 11.35], [-0.0, 3.12, 12.05], [-1.56, 1.56, 13.84], [-0.0, 3.12, 14.54], [-0.0, 4.67, 15.59], [-1.56, 3.12, 16.27], [-0.0, 4.67, 18.13], [-1.56, 3.11, 18.52], [-1.8, 4.3, 32.3], [-0.76, 5.33, 32.3], [-1.74, 4.36, 28.77], [-2.09, 5.74, 28.77], [-1.72, 4.41, 25.4], [-0.68, 5.44, 25.4], [-1.69, 4.37, 21.99], [-2.04, 5.76, 21.99], [-3.53, 6.03, 32.3], [-5.61, 3.95, 32.3], [-3.47, 6.09, 28.77], [-3.82, 7.48, 28.77], [-3.45, 6.13, 25.4], [-5.53, 4.05, 25.4], [-3.43, 6.1, 21.98], [-3.77, 7.49, 21.97], [-4.22, 3.6, 32.3], [-3.18, 4.64, 32.3], [-4.17, 3.67, 28.77], [-4.51, 5.05, 28.77], [-4.14, 3.71, 25.4], [-3.1, 4.75, 25.4], [-4.12, 3.68, 21.99], [-4.46, 5.07, 21.99], [-5.26, 7.76, 32.3], [-7.34, 5.68, 32.3], [-5.2, 7.82, 28.77], [-8.66, 6.09, 28.77], [-5.18, 7.87, 25.4], [-7.26, 5.78, 25.4], [-5.16, 7.83, 21.98], [-8.61, 6.11, 21.99], [-5.95, 5.33, 32.3], [-4.91, 6.37, 32.3], [-5.9, 5.4, 28.77], [-6.24, 6.78, 28.77], [-5.87, 5.44, 25.4], [-4.83, 6.48, 25.4], [-5.85, 5.41, 21.98], [-6.19, 6.8, 21.98], [2.36, 3.26, 32.3], [0.28, 1.18, 32.3], [2.41, 3.32, 28.77], [-1.05, 1.59, 28.77], [2.44, 3.37, 25.4], [0.36, 1.29, 25.4], [2.46, 3.33, 21.99], [-1.0, 1.6, 21.98], [-7.68, 7.06, 32.3], [-6.65, 8.1, 32.3], [-7.63, 7.13, 28.77], [1.37, 2.28, 28.77], [-7.6, 7.17, 25.4], [-6.57, 8.21, 25.4], [-7.58, 7.14, 21.99], [1.42, 2.3, 21.99], [-2.49, 1.87, 32.3], [-1.45, 2.91, 32.3], [-2.44, 1.93, 28.77], [-2.78, 3.32, 28.77], [-2.41, 1.98, 25.4], [-1.38, 3.02, 25.4], [-2.39, 1.95, 21.98], [-2.73, 3.34, 21.99], [-0.07, 2.56, 32.3], [0.97, 3.6, 32.3], [-0.01, 2.63, 28.77], [-0.36, 4.01, 28.77], [0.01, 2.67, 25.4], [1.05, 3.71, 25.4], [0.04, 2.64, 21.98], [-0.31, 4.03, 21.97]], "largest_force_eV_per_A": 0.071}, "notes_on_the_results": {"warnings": ["C has few states at its Fermi level, which its faces, strain or doping can therefore move, and it's calculated without spin–orbit coupling. On this k-mesh its slab shows a gap of 0.25 eV, within which that level is unsure, and the standard errors allow half of it."]}, "run_times": ["structure search with the learned potential PET-MAD and D3 (132 atoms): 779 s on 16 vCPUs (AMD EPYC).", "r²SCAN+rVV10 relaxation of a slab in our DFT code, 3 runs (60 to 132 atoms): 62 to 770 s each on 16 vCPUs (AMD EPYC).", "r²SCAN+rVV10 single point of a slab in our DFT code (132 atoms): 231 s on 60 vCPUs (AMD EPYC).", "r²SCAN+rVV10 single point of a slab in our DFT code, 2 runs (60 to 72 atoms): 66 to 169 s each on 16 vCPUs (AMD EPYC)."]}